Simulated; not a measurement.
{"formula": "AgC6F5", "space_group": "Cmcm", "property": "point defect", "of": {"defect": "F vacancy", "site": ["F", "8g", 0.245, 0.1619, 0.25]}, "method": {"name": "r²SCAN+rVV10 supercell at one k-point, searched from several starting structures in PBEsol, corrected for its size, and set against HSE06's band edges", "program": "VASP 6.6.1, with our DFT code for the band edges and the permittivity, and pydefect 0.10.1 for the correction", "known_error": "Seven anion vacancies' levels were 0.6 eV from measured ones on average; formation energies were 0.5 eV off for Schottky and Frenkel pairs, nearly all in halides, and a like calculation of neutral oxygen vacancies was 0.8 eV off."}, "notes": ["The remaining notes are on the crystal's structure and ground state.", "r²SCAN+rVV10 puts Cu's and Ag's filled d levels too high, so such a compound's gap is typically 1 to 2 eV too narrow, and can close."], "caution": "Some of these results are doubtful; see the notes after them.", "structure": {"cell": {"a": 9.677, "b": 11.279, "c": 5.517}, "sites": [["Ag", "4a", 0, 0, 0], ["C", "4c", 0, 0.1503, 0.25], ["C", "4c", 0, 0.4008, 0.25], ["C", "8g", 0.1216, 0.2168, 0.25], ["C", "8g", 0.1239, 0.3393, 0.25], ["F", "4c", 0, 0.5186, 0.25], ["F", "8g", 0.2429, 0.3996, 0.25], ["F", "8g", 0.245, 0.1619, 0.25]], "relaxed_in": "r²SCAN+rVV10", "starting_structure": "a measured one from the Crystallography Open Database"}, "values": {"host_band_gap_eV": 4.0, "stable_charges": [1, 0, -1], "further_charges_may_be_stable": true, "transition_levels": [{"charges": "+1/0", "above_valence_band_eV": 0.09, "below_conduction_band_eV": 3.91}, {"charges": "0/-1", "above_valence_band_eV": 2.84, "below_conduction_band_eV": 1.15}], "formation_energy_with_fermi_level_at_valence_band_top_eV": {"+1": 1.8, "0": 1.89, "-1": 4.73}, "formation_energy_with_fermi_level_in_mid_gap_eV": 1.89, "growth_for_these_energies": {"favours_the_defect": "most", "chemical_potentials_from_elements_at_0_K_eV": {"F": -2.54}, "in_equilibrium_with": ["the phases into which the crystal would decompose, in its place", "elemental C", "solid CF₄ from the Materials Project"]}, "unpaired_electrons": {"+1": 0, "0": 1, "-1": 0}, "capture_of_a_carrier": {"charge_before": -1, "captures": "hole", "zero_phonon_line_eV": 2.84, "relaxation_energy_eV": 0.48, "mean_phonon_energy_meV": 115, "huang_rhys_factor": null, "classical_barrier_to_nonradiative_capture_eV": 2.87, "emission_peak_if_radiative_eV": 2.36, "emission_width_at_300_K_eV": 0.56}}, "ground_state": {"method": "r²SCAN+rVV10", "program": "our DFT code", "energy_above_hull_meV_per_atom": 391, "magnetic_order": "none"}, "notes_on_the_results": {"notes": ["Charges from +3 to −1 were calculated, in a supercell of 96 atoms whose images lie 11.0 Å apart. There, at one mean-value k-point, away from Γ, VASP relaxed eleven defect structures with PBEsol, and then, with r²SCAN+rVV10, the best at each charge that the defect held. A relaxation stops, often at its first step in the second functional, once it is predicted to gain under 4 meV more in the first or 8 meV in the second, and that gain is counted. One that runs out of steps may have up to 50 meV left. The size correction (after Kumagai and Oba) uses a static permittivity of 3.0 to 4.1 by axis. Of three sites it is on the one that is lowest at a charge of +1, by 0.67 and 0.92 eV in PBEsol. Its other charges were started only there, and on another site its levels may differ.", "Aligned by the mean electrostatic potential, HSE06's valence-band top lies 0.49 eV below r²SCAN+rVV10's, and its conduction-band bottom 0.38 eV above r²SCAN+rVV10's, whose gap is 3.13 eV with the supercell's settings. Unless it is said below, a deep level stays put while those edges move, so its depth changes by that edge's shift.", "At a charge of +1, one F atom nearby moves 1.6 Å, to lie between two empty sites, and then has 1 C at 1.33 Å, while 3 other F atoms move 0.8 to 1.3 Å. At a charge of 0, with one unpaired electron and 71% of the atoms' spin on one C, its nearest C (at first 1.35 Å away) moves by under 0.05 Å on average. At a charge of −1, its nearest C (at first 1.35 Å away) moves about 0.2 Å inwards.", "These energies put the crystal 391 meV per atom above its competing phases of other formulas, so it is taken as level with them, which narrows the chemical potentials' range or fixes them.", "At a charge of −1 the defect can capture a hole from the valence-band top, which frees 2.84 eV. The atoms then move, by 2.1 amu^½ Å in mass-weighted distance, and give 0.48 eV to phonons, so the emission peaks at 2.36 eV. Of that relaxation, 0.09 eV is the correction for the cell's size, mostly for the ions' polarisation beyond it. The motion and its forces are only those within the cell. By the forces that set off that motion, the phonons' mean energy is 115 meV, and so the Huang–Rhys factor is 4.2. That makes the band 0.56 eV wide at half its height in the cold, and 0.56 eV at 300 K. The two states' parabolas cross 2.9 eV up, which is the classical barrier to capture without light. Any error in HSE06's gap passes into these energies. Stiff modes rule the phonons' mean energy, and far softer ones the atoms' motion, so that Huang–Rhys factor can't be trusted. In our tests in GaN, this method's emission peaks were 0.15 to 0.9 eV too low.", "A separate search, for the crystal's doping limits, found this defect lower, with a formation energy at the valence-band top of 4.02 eV at a charge of −1, though perhaps on another site. So a stable charge or a level may be missing or wrong here.", "F₂ is taken as no richer than at 1000 K and 1 bar, and all else is at 0 K. No growth is in equilibrium with so unstable a crystal. Its own atoms' chemical potentials are on average 0.39 eV higher than those that are used, and one element's may be many times that, which would shift the formation energies, but not the levels.", "The level (+1/0) lies inside r²SCAN's own valence band, and would leave the gap if it moved with that edge to HSE06's. The level (+1/0) lies so near the valence-band top that the charge +1 may not be stable. Only the nearest neighbours are listed, so longer bonds may be left out. HSE06 often makes so wide a gap too narrow, by a few tenths of an eV or, in the widest, by over 2 eV, so levels may lie further from one edge or both than is given, and one just inside the true gap may be missed. The edges' error also passes into the formation energies of charged states, and of those with a shallow or localised carrier."]}, "run_times": {"this_property": ["Our DFT code, r²SCAN single point, 2 runs (24 atoms): 12 s (32 k-points) and 21 s (128 k-points) on 4 vCPUs (AMD EPYC).", "Our DFT code, r²SCAN single point with band energies (24 atoms, 32 k-points, bands at 56 k-points): 11 s on 16 vCPUs (AMD EPYC).", "Our DFT code, r²SCAN single point with band energies, 2 runs (24 atoms, 32 k-points): 14 s (bands at 15 k-points) and 16 s (bands at 21 k-points) on 4 vCPUs (AMD EPYC).", "Our DFT code, HSE06 single point with band energies (24 atoms, 16 k-points, bands at 2 k-points): 45 s on 16 vCPUs (AMD EPYC).", "Our DFT code, r²SCAN single point with band energies (24 atoms, 64 k-points, bands at 4 k-points): 19 s on 4 vCPUs (AMD EPYC).", "Our DFT code, r²SCAN DFPT Γ-point phonons, permittivity and Born charges with their ground state (24 atoms, 32 k-points, further k-points of its own for the field's response): 47 s on 16 vCPUs (AMD EPYC).", "pydefect, finite-size charge corrections, 11 runs: 2 to 3 s each on 4 vCPUs (AMD EPYC), summing to 23 s.", "Its runs, timed or not, include those on the perfect crystal, and any on an element, but not those behind its hull of competing phases."]}}